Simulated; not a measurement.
{"fragment": "N2H4", "formula": "H4N2", "covered_by": "cod*, 2 in the cell, or 1.3 a nm²", "abbreviations": {"cod": "1,5-cyclooctadiene, C8H12"}, "face": "Ru(0001)", "about": "Part of a network of reactions for the thermal atomic layer deposition of Ru on itself. The slab was cut from the crystal at rev-vdW-DF2's lattice (a = 2.711, c = 4.276 Å), and is 6.4 Å thick, with its lowest 50% of atoms held. In rev-vdW-DF2's tests of this slab with Cl, CO and an adatom, a finer k-mesh than the energies' moved an energy of adsorption by up to 0.01 eV (0.5%), a wider cell (where the site was the same) by 0.01 eV (0.6%), and more held layers by 0.07 eV (3.3%), where the percentages are of those energies' mean size.", "method": "Plane-wave PAW DFT in our DFT code. rev-vdW-DF2 made the structures and vibrations, from starts that learned potentials proposed, and r²SCAN+rVV10, optB88-vdW and RPBE are single points on those structures. optB88-vdW is close kin to rev-vdW-DF2, so their agreement shows little. RPBE has no dispersion, so it binds large fragments too weakly, to the slab and to each other. A star marks what is adsorbed. Energies are electronic, with no zero-point energy unless they say so. PET-MAD ran with D3 dispersion. The slab is Ru100, with its lowest 50 atoms held, in a cell of 1.59 nm² by 25 Å, with a dipole correction. Its k-mesh is 2×2 shifted for structures and 3×3 shifted for energies, which are extrapolated from a Gaussian smearing of 0.2 eV. Each energy had a search for lower electronic states. rev-vdW-DF2's also tested for a magnet, and the other methods have spin only where it found one. In a bond or a structure the slab's atoms are marked (s) and the layer's (l), and z is from the slab's highest atom under the layer alone. Atoms count as bonded within 1.22 times the sum of their covalent radii plus 0.1 Å, and hollows of different stacking aren't told apart. Wavenumbers are with the slab held still, so by the reduced mass the stretch of a bond to one of its atoms is too low, by up to about half where that atom is much the lighter. The layer is held still too, so the stretch of a heavy atom's bond to one of its light atoms can be several times too low. The layer's copies are spectators, and whatever the equation names is added to them. Every structure has that same count, which stay whole on the slab but are arranged anew, and its energy is taken against the layer alone, as its own search arranged it, which needn't be the lowest way. What is added can squeeze the spectators into the rest of a small cell, which can cost more than on a wide face at this coverage. Only a metal atom that is added, bare or in a complex, may bond to spectators, and not if one of its ligands is their like. Any other bond to one counts as another species, and so as another step. Whether such a layer would form, or last at a process's temperature, isn't tested here.", "the_layer_alone_in_rev-vdW-DF2": {"copies_by_their_bonds": {"C to 2 Ru (×4); H to 1 Ru (×4)": 1, "C to 1 Ru (×4); H to 1 Ru (×2)": 1}}, "known_errors": ["Against 9 binding energies of H, O and small molecules on Ru, Rh and Ir, derived from measurements, the mean absolute error was 0.33 eV (29% of the mean size) in rev-vdW-DF2, 0.49 (43%) in r²SCAN+rVV10, 0.33 (29%) in optB88-vdW and 0.29 (25%) in RPBE. In rev-vdW-DF2, all of them were too strong. RPBE's error is mostly that of NH₃ and two alkanes, which it binds too weakly or not at all. In rev-vdW-DF2, 7 differences between them of over 0.2 eV (0.61 on average) were 25% off, and 100% had the right sign. So rev-vdW-DF2 missed our pass mark (0.2 eV and 25%, with differences under 50% off and 85% right in sign). Trends between faces are barely tested. No measured case had a halogen, a precursor or a large ligand, or was on Mo or a compound.", "That check is of clean faces. Among spectators only two values were checked, water's binding among O on Ru and CO's barrier to burning among O on Rh (with 0.44 of a layer, against the measured 0.5), and the mean absolute error was 0.18 eV (20% of the mean size) in rev-vdW-DF2, 0.33 (37%) in r²SCAN+rVV10, 0.18 (21%) in optB88-vdW and 0.27 (30%) in RPBE. These are too few for a pass.", "A lower arrangement may exist. A fragment that is no step's reactant has seldom had such a start.", "Of 161 random states and tops on covered faces, a search twice as long from another seed found one lower by over 0.1 eV for 29 (18%), by 1.12 eV at most, and only a higher one for 25. It found one for 1 of the 2 that had none.", "In 14 random cases with no spin in the narrower cells, VASP's r²SCAN+rVV10 gave the saddles' heights over their two ends within 0.008 eV of this program's on average (1.0% of their mean size), and 0.04 eV at worst."], "search": "The learned potential PET-MAD relaxed 73 starts, and then 32 changes to the lowest. Another learned potential relaxed the lowest again. DFT relaxed 4 of the proposed structures.", "reaction": "N2H4(g) → N2H4*", "its_energy_eV": {"covered": {"rev-vdW-DF2": -1.33, "r²SCAN+rVV10": -1.44, "optB88-vdW": -1.21, "RPBE": -0.4, "range": "1.04 eV, 95% of their mean size (0.23 eV without RPBE)", "signs": "agree"}, "clean": {"rev-vdW-DF2": -1.74, "r²SCAN+rVV10": -1.91, "optB88-vdW": -1.68, "RPBE": -0.78}}, "rise_from_the_clean_face_eV": {"rev-vdW-DF2": 0.4, "r²SCAN+rVV10": 0.47, "optB88-vdW": 0.46, "RPBE": 0.38, "range": "0.09 eV, 21% of their mean size (0.07 eV without RPBE)", "signs": "agree"}, "in_rev-vdW-DF2": {"bonded": "N to 1 Ru (×2)", "bonded_on_the_clean_face": "N to 1 Ru (×2)", "bonds_to_the_slab_Å": {"N1–Ru(s)": [2.2], "N4–Ru(s)": [2.2]}, "own_bonds_Å": {"N1–H2": 1.03, "N1–H3": 1.03, "N1–N4": 1.47, "N4–H5": 1.03, "N4–H6": 1.03}, "bader_charge_e": 0.12, "bader_charges_e": {"N1": -0.69, "H2": 0.38, "H3": 0.37, "N4": -0.69, "H5": 0.38, "H6": 0.37}, "work_function_eV": {"the_layer_alone": 3.68, "with_it": 3.16}, "wavenumbers_cm-1": "123 135 171 313 406 479 491 843 1013 1028 1114 1317 1517 1523 3230 3239 3335 3341", "to_the_nearest_spectators_Å": ["H5–H(l) 3.50", "H2–H(l) 3.52"], "structure_Å": "N1 0.00 0.00 1.65; H2 -0.78 -0.63 1.89; H3 0.76 -0.11 2.33; N4 -0.52 1.38 1.65; H5 0.25 2.01 1.90; H6 -1.29 1.48 2.33; Ru(s) 0.42 -0.48 -0.45; Ru(s) -0.94 1.85 -0.45; H(l) 3.73 2.31 2.19; H(l) -4.28 -0.88 2.15"}, "notes": ["Some of the clean face's values are from a cell of another width."], "run_times": ["a search for a fragment's layers with the learned potential PET-MAD (260 atoms): 7,534 s on 16 vCPUs (AMD EPYC).", "anneals by molecular dynamics, and relaxations with a learned potential, and not DFT (140 atoms): 61 s on one shared H100.", "relaxations with a learned potential, and not DFT, 2 runs (140 to 146 atoms): 1 to 2 s each on one shared H100.", "rev-vdW-DF2 relaxation of a slab in our DFT code, 9 runs (140 to 146 atoms): 195 to 499 s each on 16 vCPUs (AMD EPYC, Intel Xeon).", "rev-vdW-DF2 single point on a slab in our DFT code, with a search for lower electronic states, 3 runs (140 to 146 atoms): 154 to 1,416 s each on 16 vCPUs (AMD EPYC, Intel Xeon).", "a search for a fragment's poses with the learned potential PET-MAD (106 atoms): 143 s on 16 vCPUs (AMD EPYC).", "a search for a fragment's poses among spectators with the learned potential PET-MAD (146 atoms): 600 s on 16 vCPUs (AMD EPYC).", "r²SCAN+rVV10 single point on a slab in our DFT code, with a search for lower electronic states, 2 runs (140 to 146 atoms): 449 to 619 s each on 16 vCPUs (AMD EPYC).", "optB88-vdW single point on a slab in our DFT code, with a search for lower electronic states, 2 runs (140 to 146 atoms): 165 to 427 s each on 16 vCPUs (AMD EPYC, Intel Xeon).", "RPBE single point on a slab in our DFT code, with a search for lower electronic states, 2 runs (140 to 146 atoms): 106 to 125 s each on 16 vCPUs (AMD EPYC).", "rev-vdW-DF2 force constants of an adsorbate by finite differences in our DFT code (146 atoms): 1,125 s on 16 vCPUs (AMD EPYC)."]}